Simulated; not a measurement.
{"molecule": "WF3", "what": "How tungsten trifluoride ionises, takes up an electron and breaks into ions, in the gas", "formula": "F3W", "about": "Each species is calculated as one molecule in vacuum, in its lowest form found. Molecules are chosen to fill series, and some have never been made.", "series": ["The ions of MF3, in the gas", "The ions of WF2X, in the gas", "The ions of WX3, in the gas", "The ions of WHₙF3, in the gas", "The ions of WH₃₋ₙFₙ, in the gas", "The ions of WFₙ, in the gas", "The ions of WF3Clₙ, in the gas", "The ions of WF₃₋ₙClₙ, in the gas", "The ions of WF₃₋ₙ(NH2)ₙ, in the gas", "The ions of WF₃₋ₙ(OH)ₙ, in the gas", "Ions by the loss of F from MF3, in the gas", "Ions by the loss of F from WF2X, in the gas", "Ions by the loss of X from WF2X, in the gas", "Ions by the loss of X from WX3, in the gas", "Ions by the loss of F from WHₙF3, in the gas", "Ions by the loss of F from WH₃₋ₙFₙ, in the gas", "Ions by the loss of F from WFₙ, in the gas", "Ions by the loss of F from WF3Clₙ, in the gas", "Ions by the loss of F from WF₃₋ₙClₙ, in the gas"], "method": {"program": "PySCF 2.15.1, with density fitting. Our own code converges most of its orbitals, by direct minimisation, moves the atoms, and does some of its sums in a faster order.", "structures": "Relaxed in ωB97X-D3(BJ) and def2-TZVP (def2-SVP on C and H past 12 atoms), with core potentials beyond Kr, and with diffuse s and p functions for an anion. Differences of its forces gave the harmonic vibrations. Hirshfeld's charges and spins rest on spherical, spin-restricted Hartree–Fock atoms in their ground configurations, with fractional fillings.", "search": "A neutral's shapes, conformers and spins were searched with the learned potential OrbMol-v2, and then with DFT. Each ion was relaxed in its likely spins, first in def2-SVP, from the neutral's structure, from forms that the potential proposed and, with up to 8 atoms, from stretched and bent ones. It's the lowest form that any start reached, even if its bonds changed. Other isomers weren't searched for, and may lie lower.", "energies": "Differences of single points on those structures, with all electrons and scalar relativity (X2C), in x2c-TZVPPall with diffuse s, p and d functions (on H, x2c-TZVPall with a diffuse s). Each electronic state is the lowest found in ωB97X-D3(BJ), and the other methods start from it. Open shells are unrestricted, and so is a singlet where that was found to lower it. The main method is ωB97M-V, whose VV10 term is added after convergence, and B2GP-PLYP is a double hybrid. Each species has the spin that is lowest in ωB97M-V, unless all three other functionals put another lower. PBE0, and r²SCAN more so, tend to spread a hole or an extra electron too widely, which makes such ions too stable. An anion counts only if it holds its electron, in ωB97M-V and at its own structure, since the energy of one that doesn't depends on the basis.", "CCSD(T)": "On BHandHLYP's determinant of the same state, in x2c-QZVPPall with diffuse s to f functions (on H, x2c-TZVPPall with diffuse s and p). The empty orbitals are cut to the natural ones with fillings over about 10⁻⁴, and MP2 adds the rest. The valence is correlated, with the outer core of groups 1 to 12 and the filled d shell of groups 13 and 14. It isn't extrapolated to a complete basis.", "shared_terms": "Every method's value includes the same spin–orbit shift, from two-component X2C with Boettger's screening, in a split-valence basis, with 30% exact and 70% non-collinear Slater exchange, whose spin part is scaled where a transition metal's spin would otherwise change. In tests that scaling itself lowered a state by up to 0.14 eV (2% of an ionisation energy), and which states had it isn't recorded. The shift can also miss much of a degenerate level's lowering, which matters most in small radicals of heavy metals. Adiabatic values and thresholds are for 0 K, with the same unscaled zero-point energies. Vertical ones have none. An affinity is positive where the anion lies below the neutral.", "neutrals_whose_search_was_refined_in_PBE0-D3(BJ)_in_dft": ["WF3", "WF2"]}, "checks_against_measurements": ["On 24 measured vertical ionisation energies of transition metals' compounds (d⁰ and d¹⁰ halides and oxides, metallocenes and two carbonyls), ωB97M-V is off by a mean of 0.22 eV (2.3%), which passes the limit of 5% that was set beforehand, as do its trends. It had no case like this one, so this counts as unchecked.", "On 23 measured adiabatic ionisation energies of transition metals' compounds (small oxides, carbonyls, Cp compounds and three monofluorides), ωB97M-V is off by a mean of 0.22 eV (2.9%), which passes the limit of 5% that was set beforehand, as do its trends. It had no case like this one, so this counts as unchecked.", "On 36 measured adiabatic electron affinities of transition metals' compounds (mostly oxides and carbonyls, with only two halides), ωB97M-V is off by a mean of 0.20 eV (9.8%), which passes the limit of 12% that was set beforehand, as do its trends. It had no case like this one, so this counts as unchecked.", "On 14 measured vertical detachment energies (two thirds of them of metal halides' closed-shell anions), ωB97M-V is off by a mean of 0.13 eV (2.7%), but that is too few to judge. It gave no value for 1 more. Its mean signed error is -2.0%, and its largest is 0.22 eV. Its differences between related molecules are 17% off, and 5 of the 5 that are clearly not zero have the right sign. The other methods' mean errors are PBE0-D3(BJ) 11.1% on 14, r²SCAN-D4 15.0% on 14, B2GP-PLYP-D3(BJ) 5.4% on 14, CCSD(T) 1.2% on 14.", "On 16 measured thresholds of dissociative ionisation (of halomethanes, three hydrides and three carbonyls), ωB97M-V is off by a mean of 0.25 eV (2.1%), which passes the limit of 3% that was set beforehand, as do its trends. It had no case like this one, so this counts as unchecked.", "Vertical affinities and the other thresholds have no check of their own."], "check_of_the_search": "120 of these molecules, of up to 25 atoms, were drawn at random and calculated again from other starts, with twice the search. Of 63 main-group ones, 59 kept their ionisation energies and adiabatic affinity within 0.05 eV (about 0.5% of an ionisation energy), and in 1 a value changed by over 0.2 eV or only one search found the ion. Of 57 with a transition metal, 54 kept their ionisation energies and adiabatic affinity within 0.05 eV (about 0.5% of an ionisation energy), and in none a value changed by over 0.2 eV or only one search found the ion.", "check_in_a_second_code": "Psi4 1.11 repeated ωB97M-V's single points for 56 small molecules drawn at random, from its own first guess and with no search for the electronic state. Of 99 adiabatic ionisation energies and affinities, 88 agree within 0.02 eV (about 0.2% of an ionisation energy, or 1% of an affinity), and 9 differ by over 0.1 eV. In 8 of those Psi4's total energies are the higher, as they would be if it stopped in a higher state. The median difference is 0.3 meV. ", "doubts": ["Some of these results are doubtful; see the notes after them."], "ionisation": {"vertical_ionisation_energy": {"eV": {"ωB97M-V": 9.07, "PBE0-D3(BJ)": 9.12, "r²SCAN-D4": 8.92, "B2GP-PLYP-D3(BJ)": 9.0, "CCSD(T)": 9.04}, "agreement": "They agree on its sign, and span 0.20 eV (2% of ωB97M-V's).", "of_which_eV": {"spin–orbit": -0.19}}, "adiabatic_ionisation_energy": {"eV": {"ωB97M-V": 8.37, "PBE0-D3(BJ)": 8.52, "r²SCAN-D4": 8.28, "B2GP-PLYP-D3(BJ)": 8.43, "CCSD(T)": 8.51}, "agreement": "They agree on its sign, and span 0.24 eV (3% of ωB97M-V's).", "of_which_eV": {"zero-point": 0.01, "spin–orbit": -0.3}}, "the_ion's_relaxation_from_the_neutral's_structure_in_ωB97M-V_eV": -0.59, "the_orbital_that_is_emptied_in_ωB97M-V": {"percent_on": {"W 5d": 80, "F 2p": 16}, "rms_radius_Å": 1.2, "without_that_electron_it_is_a": "triplet"}}, "attachment": {"vertical_electron_affinity": {"eV": {"ωB97M-V": 1.23, "PBE0-D3(BJ)": 1.09, "r²SCAN-D4": 1.1, "B2GP-PLYP-D3(BJ)": 1.23, "CCSD(T)": 1.27}, "agreement": "They agree on its sign, and span 0.18 eV (15% of ωB97M-V's).", "of_which_eV": {"spin–orbit": 0.0}}, "adiabatic_electron_affinity": {"eV": {"ωB97M-V": 1.26, "PBE0-D3(BJ)": 1.09, "r²SCAN-D4": 1.11, "B2GP-PLYP-D3(BJ)": 1.25, "CCSD(T)": 1.31}, "agreement": "They agree on its sign, and span 0.22 eV (17% of ωB97M-V's).", "of_which_eV": {"zero-point": 0.02, "spin–orbit": 0.0}}, "anion's_vertical_detachment_energy": {"eV": {"ωB97M-V": 1.33, "PBE0-D3(BJ)": 1.19, "r²SCAN-D4": 1.2, "B2GP-PLYP-D3(BJ)": 1.33, "CCSD(T)": 1.37}, "agreement": "They agree on its sign, and span 0.18 eV (14% of ωB97M-V's).", "of_which_eV": {"spin–orbit": 0.01}}, "the_ion's_relaxation_from_the_neutral's_structure_in_ωB97M-V_eV": -0.02, "the_extra_electron's_orbital_in_the_relaxed_anion_in_ωB97M-V": {"percent_on": {"W 6s": 52, "W 5d": 44}, "rms_radius_Å": 2.0, "without_that_electron_it_is_a": "quartet"}}, "breaking": {"a_threshold_is": "The least energy that an electron has to bring, for two parts at rest in their lowest forms. An ion can appear later than that, since no barrier or rate of breaking is calculated, and attachment happens only at the molecule's resonances, which aren't calculated either. A negative threshold means that the step gives out energy. To break a bond into neutrals or an ion pair, an electron usually has to excite the molecule first, which can take several eV more than the energy given. Only the breaks that are listed were calculated, and another, such as one within a ligand or the loss of H2 or HX, may need less.", "breaks": [{"parts": [{"species": "WF2", "name": "tungsten difluoride", "spins": {"WF2": "triplet", "WF2⁺": "quartet", "WF2⁻": "quartet"}, "in_ωB97M-V_eV": {"adiabatic ionisation energy": 8.76, "adiabatic electron affinity": 0.95}}, {"species": "F", "name": "fluorine atom", "spins": {"F": "doublet", "F⁺": "triplet", "F⁻": "singlet"}, "in_ωB97M-V_eV": {"adiabatic ionisation energy": 17.43, "adiabatic electron affinity": 3.34}}], "thresholds": [{"bond dissociation energy at 0 K": "WF3 → WF2 + F", "eV": {"ωB97M-V": 5.11, "PBE0-D3(BJ)": 5.42, "r²SCAN-D4": 5.75, "B2GP-PLYP-D3(BJ)": 5.22, "CCSD(T)": 5.21}, "agreement": "They agree on its sign, and span 0.64 eV (13% of ωB97M-V's).", "of_which_eV": {"zero-point": -0.06, "spin–orbit": -0.25}}, {"dissociative ionisation": "e⁻ + WF3 → WF2⁺ + F + 2 e⁻", "eV": {"ωB97M-V": 13.86, "PBE0-D3(BJ)": 13.78, "r²SCAN-D4": 13.87, "B2GP-PLYP-D3(BJ)": 13.79, "CCSD(T)": 13.75}, "agreement": "They agree on its sign, and span 0.12 eV (1% of ωB97M-V's).", "of_which_eV": {"zero-point": -0.05, "spin–orbit": -0.01}, "dissociation_energy_of_WF3⁺_into_these_in_ωB97M-V_eV": 5.49}, {"dissociative ionisation": "e⁻ + WF3 → WF2 + F⁺ + 2 e⁻", "eV": {"ωB97M-V": 22.54, "PBE0-D3(BJ)": 22.85, "r²SCAN-D4": 23.27, "B2GP-PLYP-D3(BJ)": 22.59, "CCSD(T)": 22.53}, "agreement": "They agree on its sign, and span 0.74 eV (3% of ωB97M-V's).", "of_which_eV": {"zero-point": -0.06, "spin–orbit": -0.24}, "dissociation_energy_of_WF3⁺_into_these_in_ωB97M-V_eV": 14.16}, {"dissociative attachment": "e⁻ + WF3 → WF2⁻ + F", "eV": {"ωB97M-V": 4.16, "PBE0-D3(BJ)": 4.36, "r²SCAN-D4": 4.67, "B2GP-PLYP-D3(BJ)": 4.26, "CCSD(T)": 4.14}, "agreement": "They agree on its sign, and span 0.53 eV (13% of ωB97M-V's).", "of_which_eV": {"zero-point": -0.08, "spin–orbit": -0.02}, "dissociation_energy_of_WF3⁻_into_these_in_ωB97M-V_eV": 5.41}, {"dissociative attachment": "e⁻ + WF3 → WF2 + F⁻", "eV": {"ωB97M-V": 1.77, "PBE0-D3(BJ)": 2.2, "r²SCAN-D4": 2.46, "B2GP-PLYP-D3(BJ)": 1.86, "CCSD(T)": 1.87}, "agreement": "They agree on its sign, and span 0.69 eV (39% of ωB97M-V's).", "of_which_eV": {"zero-point": -0.06, "spin–orbit": -0.24}, "dissociation_energy_of_WF3⁻_into_these_in_ωB97M-V_eV": 3.03}, {"ion pair": "e⁻ + WF3 → WF2⁺ + F⁻ + e⁻", "eV": {"ωB97M-V": 10.53, "PBE0-D3(BJ)": 10.56, "r²SCAN-D4": 10.58, "B2GP-PLYP-D3(BJ)": 10.43, "CCSD(T)": 10.41}, "agreement": "They agree on its sign, and span 0.17 eV (2% of ωB97M-V's).", "of_which_eV": {"zero-point": -0.05, "spin–orbit": 0.0}}]}], "notes": ["In ωB97M-V the lowest dissociative ionisation here is e⁻ + WF3 → WF2⁺ + F + 2 e⁻, at 13.86 eV. It's the lowest in the other methods too.", "In ωB97M-V the lowest dissociative attachment here is e⁻ + WF3 → WF2 + F⁻, at 1.77 eV. It's the lowest in the other methods too."]}, "structures": [{"species": "WF3", "spin": "quartet", "⟨S²⟩_in_ωB97M-V": 3.76, "spins_relaxed": ["doublet", "quartet"], "electronic_energies_of_other_low_spins_over_this_one_eV": {"doublet": {"ωB97M-V": 0.14, "PBE0-D3(BJ)": 0.31, "r²SCAN-D4": 0.17, "B2GP-PLYP-D3(BJ)": 0.24, "note": "This is a mixture of spins (⟨S²⟩ is 0.92 in ωB97M-V), so the pure doublet's gap may differ much."}}, "in_ωB97X-D3(BJ)": {"parts": [{"part": "W", "count": 1, "Hirshfeld_charge_e": 0.69, "Hirshfeld_spin": 2.73}, {"part": "F", "count": 3, "distances_Å": {"W–F": 1.874}, "Hirshfeld_charge_e": -0.23, "Hirshfeld_spin": 0.09}], "angles_degrees": {"F–W–F": [120]}, "zero_point_energy_eV": 0.155, "harmonic_wavenumbers_cm⁻¹": "143 156 157 682 682 690", "atoms_Å": "W 0.000 0.000 0.000; F 0.904 -1.096 -1.221; F 0.012 1.860 -0.224; F -0.916 -0.764 1.445"}}, {"species": "WF3⁺", "spin": "singlet", "⟨S²⟩_in_ωB97M-V": 0.47, "spins_relaxed": ["singlet", "triplet"], "electronic_energies_of_other_low_spins_over_this_one_eV": {"triplet": {"ωB97M-V": 0.05, "PBE0-D3(BJ)": -0.09, "r²SCAN-D4": 0.0, "B2GP-PLYP-D3(BJ)": -0.05}}, "starts_relaxed": {"by the learned potential": 40, "by DFT": 14}, "in_ωB97X-D3(BJ)": {"parts": [{"part": "W", "count": 1, "Hirshfeld_charge_e": 1.15, "Hirshfeld_spin": 0.0}, {"part": "F", "count": 3, "distances_Å": {"W–F": 1.777}, "Hirshfeld_charge_e": -0.05, "Hirshfeld_spin": 0.0}], "angles_degrees": {"F–W–F": [116, 119, 124]}, "zero_point_energy_eV": 0.165, "harmonic_wavenumbers_cm⁻¹": "24i 125 170 766 785 822", "atoms_Å": "W 0.000 0.000 0.000; F 0.885 -1.107 -1.072; F 0.086 1.769 -0.097; F -1.030 -0.760 1.240"}}, {"species": "WF3⁻", "spin": "triplet", "⟨S²⟩_in_ωB97M-V": 2.03, "spins_relaxed": ["singlet", "triplet", "quintet"], "electronic_energies_of_other_low_spins_over_this_one_eV": {"singlet": {"ωB97M-V": 0.37, "PBE0-D3(BJ)": 0.41, "r²SCAN-D4": 0.27, "B2GP-PLYP-D3(BJ)": 0.39, "note": "This is a mixture of spins (⟨S²⟩ is 0.88 in ωB97M-V), so the pure singlet's gap may differ much. It's probably about twice as large."}, "quintet": {"ωB97M-V": 0.5, "PBE0-D3(BJ)": 0.3, "r²SCAN-D4": 0.36, "B2GP-PLYP-D3(BJ)": 0.51}}, "starts_relaxed": {"by the learned potential": 40, "by DFT": 20}, "in_ωB97X-D3(BJ)": {"parts": [{"part": "W", "count": 1, "Hirshfeld_charge_e": -0.08, "Hirshfeld_spin": 1.8}, {"part": "F", "count": 3, "distances_Å": {"W–F": 1.907}, "Hirshfeld_charge_e": -0.31, "Hirshfeld_spin": 0.07}], "angles_degrees": {"F–W–F": [120]}, "zero_point_energy_eV": 0.138, "harmonic_wavenumbers_cm⁻¹": "117 121 150 607 607 619", "atoms_Å": "W 0.000 0.000 0.000; F 0.747 -1.133 -1.340; F 0.103 1.896 -0.184; F -0.847 -0.764 1.529"}}], "notes_on_the_results": {"doubts": ["The spin–orbit shift, which is only rough for a transition metal's ions, is 0.30 eV for the adiabatic ionisation energy.", "The doublet of WF3 lies too close to its quartet to be sure of its spin.", "The methods disagree on the spin of WF3⁺: the triplet is lower in PBE0-D3(BJ) and B2GP-PLYP-D3(BJ), by up to 0.09 eV. The relaxed WF3⁺ is taken as the singlet in every method.", "In ωB97M-V, WF3⁺ is a mixture of spins (⟨S²⟩ is 0.47, against 0.00 for a pure singlet), and no energy is corrected for that.", "The methods disagree on the spin of WF2: the singlet is lower in r²SCAN-D4, by up to 0.13 eV. The relaxed WF2 is taken as the triplet in every method.", "The methods disagree on the spin of WF2: the quintet is lower in r²SCAN-D4, by up to 0.09 eV. The relaxed WF2 is taken as the triplet in every method.", "The methods disagree on the spin of WF2⁻: the doublet is lower in r²SCAN-D4, by up to 0.04 eV. The relaxed WF2⁻ is taken as the quartet in every method."]}, "run_times": ["ωB97X-D3(BJ) relaxations of a neutral species, with its vibrations, and its single points in four functionals and with spin–orbit coupling, and its ions at that structure, its Hartree–Fock orbitals and its dipole in small fields, in PySCF, 3 runs (1 to 4 atoms): 14 to 690 s each on 4 vCPUs (AMD EPYC).", "CCSD(T) in a quadruple-zeta basis, in PySCF, 6 runs (4 atoms): 220 to 442 s each on 16 vCPUs (AMD EPYC, Intel Xeon).", "search over the ions' shapes, conformers and spins, with the learned potential OrbMol-v2, 2 runs (3 to 4 atoms): 17 to 27 s each on 4 vCPUs (AMD EPYC).", "ωB97X-D3(BJ) relaxations of a cation, with its vibrations, and its single points in four functionals and with spin–orbit coupling, in PySCF, 3 runs (1 to 4 atoms): 10 to 756 s each on 4 vCPUs (AMD EPYC).", "ωB97X-D3(BJ) relaxations of an anion, with its vibrations, and its single points in four functionals and with spin–orbit coupling, in PySCF, 3 runs (1 to 4 atoms): 13 to 1,138 s each on 4 vCPUs (AMD EPYC).", "CCSD(T) in a quadruple-zeta basis, in PySCF, 6 runs (3 atoms): 111 to 283 s each on 8 vCPUs (AMD EPYC, Intel Xeon).", "CCSD(T) in a quadruple-zeta basis, in PySCF, 3 runs (1 atoms): 7 to 8 s each on 4 vCPUs (AMD EPYC)."]}